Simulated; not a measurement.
{"formula": "Rb3Mg2PaSe6", "space_group": "C2/m", "property": "spin–orbit splittings at the band edges", "method": {"name": "r²SCAN with spin–orbit coupling", "program": "dft", "known_error": "In our tests on 11 semiconductors with no atom heavier than tellurium, r²SCAN's split-off energies were typically 5% under the measured ones (in Carrier and Wei, arXiv:cond-mat/0403409), while its gaps are usually too narrow, and its spin splittings have had only one test against measurement (Sakano et al., arXiv:1205.3005)."}, "notes": ["The bands, and so the gap, were made self-consistent with spin–orbit coupling, with no atom moved.", "The crystal has an inversion, which with time reversal keeps every level twofold, so no band's spins are split.", "Coordinates of k are in the reciprocal axes of the conventional cell.", "The remaining notes are on the crystal's structure and ground state.", "Few compounds of Pa have been made, so a missing competing phase is likelier than usual.", "The gap in r²SCAN+rVV10 is typically 20 to 30% too narrow, by our tests.", "With spin–orbit coupling a gap in r²SCAN+rVV10 is usually too narrow, so it needn't be nearer the real one than the gap without."], "structure": {"cell": {"a": 7.054, "b": 12.225, "c": 8.234, "beta": 106.54}, "sites": [["Rb", "2a", 0, 0, 0], ["Rb", "4g", 0, 0.3309, 0], ["Mg", "4h", 0, 0.1663, 0.5], ["Pa", "2d", 0, 0.5, 0.5], ["Se", "4i", 0.2316, 0, 0.6921], ["Se", "8j", 0.2301, 0.3337, 0.6908]], "relaxed_in": "r²SCAN+rVV10", "starting_structure": "a calculated one from the Alexandria database"}, "values": {"r²SCAN_gap_without_the_coupling_eV": 1.87, "r²SCAN_gap_with_the_coupling_eV": 1.73, "valence_top_at": "near k = (0.65, 0, −0.12)", "conduction_bottom_at": "near k = (0.65, 0, −0.12)", "valence_spin_splitting_meV": 0, "valence_spin_splitting_coefficient_α_eV_Å": 0, "conduction_spin_splitting_meV": 0, "conduction_spin_splitting_coefficient_α_eV_Å": 0}, "ground_state": {"method": "r²SCAN+rVV10", "program": "dft", "energy_above_hull_meV_per_atom": 5, "magnetic_order": "none"}, "notes_on_the_results": {"notes": ["Without the coupling, neither edge is a threefold level that lies clear of the other bands, so no split-off energy is given."]}, "run_times": {"this_property": ["r²SCAN single point, 2 runs (12 atoms): 11 s (30 k-points) and 30 s (108 k-points) on 4 vCPUs (Intel Xeon).", "r²SCAN single point with band energies (12 atoms, 30 k-points, bands at 78 k-points): 15 s on 16 vCPUs (Intel Xeon).", "r²SCAN single point with band energies, 2 runs (12 atoms, 30 k-points): 26 s (bands at 17 k-points) and 31 s (bands at 39 k-points) on 4 vCPUs (Intel Xeon).", "r²SCAN+SOC single point with band energies (12 atoms, 30 k-points, with a search for the band edges over many further k-points): 20 s on 16 vCPUs (Intel Xeon).", "Together these used 16 vCPU-minutes."]}}